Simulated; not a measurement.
{"formula": "Sr2GaSiP", "space_group": "P2_1/m", "property": "point defect", "of": {"defect": "Mg on Ga's site"}, "method": {"name": "HSE06 supercell at one k-point, with the atoms held where r²SCAN+rVV10 left them after a search in PBEsol, and corrected for its size", "program": "VASP 6.6.1, with our DFT code for the band gap and the permittivities, and pydefect 0.10.1 for the correction"}, "notes": ["Charges from +1 to −1 were calculated, in a supercell of 50 atoms whose images lie 10.9 Å apart. There, at one mean-value k-point, away from Γ, VASP relaxed ten defect structures with PBEsol, and then, with r²SCAN+rVV10, the best at each charge that the defect held. A relaxation stops, often at its first step in the second functional, once it is predicted to gain under 4 meV more in the first or 8 meV in the second, and that gain is counted. One that runs out of steps may have up to 50 meV left. The size correction (after Kumagai and Oba) uses a static permittivity of 17 to 26 by axis.", "Only the nearest neighbours are listed, so longer bonds may be left out.", "A shallow level's depth isn't the hybrid's own, since the model takes its mass and permittivity from the study in r²SCAN."], "caution": "The crystal's structure or ground state is in some doubt; see the notes after the results.", "values": {"host_band_gap_eV": 0.44, "stable_charges": [0, -1], "transition_levels": [{"charges": "0/-1", "above_valence_band_eV": 0.0, "below_conduction_band_eV": 0.44, "kind": "shallow acceptor"}]}, "structure": {"cell": {"a": 7.446, "b": 4.199, "c": 9.317, "beta": 107.5}, "sites": [["Sr", "2e", 0.1842, 0.25, 0.4029], ["Sr", "2e", 0.231, 0.25, 0.964], ["Ga", "2e", 0.5024, 0.25, 0.7344], ["Si", "2e", 0.68, 0.25, 0.3004], ["P", "2e", 0.823, 0.25, 0.8232]], "relaxed_in": "r²SCAN+rVV10", "starting_structure": "a calculated one from the Alexandria database"}, "ground_state": {"method": "r²SCAN+rVV10", "program": "our DFT code", "energy_above_hull_meV_per_atom": 102, "magnetic_order": "none"}, "notes_on_the_results": {"notes": ["VASP then ran HSE06 on two of the defect's structures and on the perfect cell, with the atoms held. Those are the states that were stable in r²SCAN or might become so, and the hybrid hasn't tested any other charge. The valence-band top is the perfect cell's highest level, moved by r²SCAN's step from its k-point to the true top, and the gap of 0.4 eV is HSE06's by our DFT code.", "As the Fermi level rises through the gap, the defect's charge goes from 0 to −1. (0/−1) is shallow: no deeper state of its hole was found, and a hydrogen-like model with a calculated band mass of 0.26 free-electron masses binds it by under 0.01 eV. No positive state was found to be stable in the gap.", "Counting from the valence-band top, the study from r²SCAN+rVV10's energies, in the same gap, has (0/−1) shallow, under 0.01 eV from the valence-band top by a hydrogen-like model.", "At a charge of −1, it has 1 P at 2.38 Å and 2 Si at 2.63 Å, where Ga had 1 P at 2.28 Å and 2 Si at 2.47 Å.", "The remaining notes are on the crystal's structure and ground state.", "In r²SCAN+rVV10, a gap as narrow as this crystal's is often half the real one, or less."], "on_the_method": {"known_error": "Only two deep acceptors' levels were checked, which were 0.06 and 0.13 eV deeper than measured."}}, "run_times": {"this_property": ["Our DFT code, r²SCAN single point, 2 runs (10 atoms): 6 s (36 k-points) and 14 s (144 k-points) on 4 vCPUs (AMD EPYC).", "Our DFT code, r²SCAN single point with band energies (10 atoms, 90 k-points, bands at 157 k-points): 9 s on 16 vCPUs (AMD EPYC).", "Our DFT code, r²SCAN single point with band energies, 2 runs (10 atoms): 15 s (90 k-points, bands at 35 k-points) and 36 s (72 k-points, bands at 4 k-points) on 4 vCPUs.", "Our DFT code, HSE06 single point with band energies, 4 runs (10 atoms, 70 k-points): from 1.9 min (bands at 4 k-points) to 9.0 min (bands at 8 k-points) on 16 vCPUs, summing to 18 min.", "Our DFT code, r²SCAN DFPT Γ-point phonons, permittivity and Born charges with their ground state (10 atoms, 144 k-points, further k-points of its own for the field's response): 3.4 min on 16 vCPUs (AMD EPYC).", "pydefect, finite-size charge corrections, 10 runs: 2 s each on 4 vCPUs (AMD EPYC), summing to 20 s.", "Its runs, timed or not, include those on the perfect crystal, and the semilocal search for the defect's structures."]}}